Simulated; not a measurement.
{"formula": "Hf3Mn2Ru", "space_group": "Cmmm", "property": "magnetic ground state among collinear orders", "method": {"name": "r²SCAN", "program": "dft", "known_error": "On metals of V to Ni other than oxides and halides in our tests, it told rightly whether a magnet has a net moment or is an antiferromagnet in 82 of 96, made strong magnets' net moments 14% too large on average, and gave moments to 13 of 22 that have no magnetic order. Its competing phases and elements may have used any of our builds. Put on one zero, their energies agreed within 0.13 meV per atom in nine of ten, but about one magnetic run in fifty ended in another state."}, "notes": ["The moments are spins alone, and a site's is that within a sphere whose radius is about 0.4 of its atom's shortest bond.", "A label such as Hf1 counts that element's sites, in the structure's order.", "The values with spin–orbit coupling rest on a further run, with no atom moved and the spins started along c. All the others leave it out.", "Moments that are too large can reverse the polarisation's sign, as they do in iron.", "In our tests r²SCAN made most magnetic metals' net moments too large, a few by over half. A weak moment can be several times too large, and even a large one may not be real."], "caution": "Some of these results are doubtful; see the notes after them.", "values": {"magnetic_order": "ferromagnetic", "kind_of_order_is_decided_in_this_method": true, "net_moment_μB_per_formula_unit": 2.09, "magnetisation_T": 0.24, "site_moments_μB": {"Hf1": -0.23, "Hf2": -0.13, "Mn2": 2.97, "Mn1": 0.12}, "spin_polarisation_at_fermi_level_percent": -47, "with_spin_orbit": {"sizes_of_spin_moments_μB": {"Hf": 0.16, "Mn": {"from": 0.14, "to": 3.02}}, "net_spin_moment_μB_per_formula_unit": 2.18}, "without_it_on_the_same_k_points": {"sizes_of_spin_moments_μB": {"Hf": 0.16, "Mn": {"from": 0.13, "to": 3.02}}, "net_spin_moment_μB_per_formula_unit": 2.17}, "list_of_orders": [{"order": "parallel spins with other moments on Mn", "energy_meV_per_magnetic_atom": -2.3}, {"order": "parallel spins", "energy_meV_per_magnetic_atom": 0}, {"order": "spins opposed in none of the Mn–Mn pairs at 3.13 Å, none at 3.19 Å and all at 6.43 Å", "energy_meV_per_magnetic_atom": 5.9}, {"order": "spins opposed in all of the Mn–Mn pairs at 3.13 Å, none at 3.19 Å and none at 6.43 Å (2.3 μB on Mn)", "energy_meV_per_magnetic_atom": 67}]}, "structure": {"cell": {"a": 6.462, "b": 19.122, "c": 3.214}, "sites": [["Hf", "4g", 0.2318, 0, 0], ["Hf", "8p", 0.2435, 0.1655, 0], ["Mn", "4j", 0, 0.0847, 0.5], ["Mn", "4j", 0, 0.4236, 0.5], ["Ru", "4j", 0, 0.2516, 0.5]], "relaxed_in": "r²SCAN", "starting_structure": "a calculated one from the Alexandria database"}, "ground_state": {"method": "r²SCAN", "program": "dft", "energy_above_hull_meV_per_atom": 88}, "notes_on_the_results": {"notes": ["By their coarse meshes of k-points, the list's energies can be several meV off.", "The polarisation is averaged over about 0.1 eV, and is negative since it favours the minority spin.", "The crystal's relaxation began in space group P4/mmm with 6 atoms in the primitive cell, and didn't keep that symmetry.", "This is the lowest state found from 20 collinear starts. The list's distances and energies, per magnetic atom, are from rougher runs with fewer k-points, on the structure relaxed from parallel spins. With the two compared states relaxed and with the full k-points, the best other state (spins opposed in all of the pairs at 3.13 Å, none at 3.19 Å and all at 6.43 Å) lies 107 meV per magnetic atom higher. The list leaves out further states, from +82 up. The atoms that count as magnetic here are half of the Mn."]}}